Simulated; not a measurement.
{"film": "amorphous Na₂Si₂O₅", "guest": "K", "method": "Plane-wave PAW DFT in our DFT code, at Γ, in fixed periodic cells with one added atom of the guest. Many starts were proposed by a learned potential, and r²SCAN found every structure here, with a cutoff of 330 eV, coarse grids and a held total spin. Energies are single points at those structures, with a free spin and the program's search for lower electronic states, in r²SCAN, r²SCAN+rVV10 and PBEsol at 570 eV, and in HSE06 and DD-PBE0 at 510 eV. (The cutoffs are smooth, and the program's warnings quote their upper ends, 10% higher.) Another method may prefer another site, spin or path than r²SCAN's. DD-PBE0 is PBE0 with 1/ε∞ of exact exchange, here 0.44. A full shell with a wide gap was tested for a magnetic state only in r²SCAN. There is no spin–orbit coupling, and no thermal or zero-point term. A cell's highest filled and lowest empty Kohn–Sham levels are given where they lie at the guest, shifted for its images, which can put them outside the gap.", "cells": "The film is modelled by 6 periodic cells, with no surface, which were chosen from 8 for a low energy, a wide gap and few dangling bonds. First the learned potential PET-MAD-S 1.6 quenched them from the melt at a median rate of about 70 K/ps, with springs to keep hot anions from pairing. r²SCAN, in an earlier build of our DFT code, then aged each by keeping whichever of over 100 local disturbances lowered it, and r²SCAN+rVV10 relaxed it to zero stress. This record uses 2 of them.", "check_against_measurements": "We found no measured energy of solution or charge level to check these against. Ten ions' bonds in silica, two silicate glasses and As₂Se₃ were a mean of 3.7% from those in X-ray absorption, and mostly too long, which missed our mark of 3%. The measured ions have compensating charges nearby, which these lack, and six are in a glass of another composition.", "known_errors": "Cells scatter by a median 0.14 eV, and in 10 trials another seed's first search moved the stablest energy by a mean of 0.15 eV (each about 6% of a typical one), and at worst by 0.65 eV. In cells four times as large, 9 energies at charge +1 moved by a mean of 0.02 eV (about 1%), 16 at +2 by 0.10 eV (2%), and 10 at higher charges by 0.25 eV (5%), and at worst by 0.53 eV. About a tenth of charged sites have a potential that is centred away from the guest, and can be further off. VASP's r²SCAN, at the same structures, differed from 21 energies of solution by a mean of 0.04 eV (1.5%). A search twice as hard found a site over 0.1 eV lower for 16 of 81 charges, and ended that much higher for 3. Real films have rarer and deeper sites, and other defects, than a few small cells do, and their density may differ.", "film_alone": {"atoms_in_a_cell": {"Na": 24, "O": 60, "Si": 24}, "density_g_per_cm3": 2.49, "r²SCAN_permittivity_at_Γ_as_a_median_of_three_cells": {"static": 5.92, "optical": 2.27}, "gap_at_Γ_eV": {"r²SCAN": 4.28, "r²SCAN+rVV10": 4.16, "PBEsol": 3.69, "HSE06": 5.36, "DD-PBE0": 8.0}}, "definitions": "An energy of solution is that of moving one atom from its own crystal (bcc K, relaxed in each semilocal method on a dense mesh), or from the vacuum, to the lowest site found in a cell. Any electrons go to or from the middle of that method's gap. A real contact sets another Fermi level, and each eV higher adds the charge × 1 eV, so a negative energy needn't mean that the metal dissolves. A charge is the whole cell's, and needn't be the guest's oxidation state. Its images are corrected by Kumagai and Oba's scheme. Charges from 0 to +1 were tried. A learned potential relaxed over 100 starts in a cell, in its voids and its bonds, and at each charge r²SCAN relaxed the lowest few and some others. The guest replaces no atom, so a slow reaction with the film could end lower. A charge has values only if r²SCAN leaves no loose electron, hole or spin in the film in at least half of the cells, though the film's own bonds may take up or give a pair of electrons. A level under 0 or over the gap lies in a band. Two of the film's atoms count as bonded up to 0.33 Å over their covalent radii's sum, unless both are Si, Ge, B or P and they share two or more N, O or C neighbours. A bond is listed as broken or made only if their distance also changes by over 0.5 Å, and a metal's contacts with metals, Si or Ge aren't listed.", "stablest_charge_at_mid-gap": {"r²SCAN": "+1", "r²SCAN+rVV10": "+1", "PBEsol": "+1", "HSE06": "+1", "DD-PBE0": "+1"}, "its_mean_energy_of_solution_eV": {"from_its_crystal": {"r²SCAN": -1.76, "r²SCAN+rVV10": -1.98, "PBEsol": -1.6}, "from_the_free_atom": {"r²SCAN": -2.61, "r²SCAN+rVV10": -2.9, "PBEsol": -2.53, "HSE06": -2.6, "DD-PBE0": -2.99}}, "references'_moments_μB": {"the_free_atom": 1.0}, "methods_agree_on": {"the_sign_from_its_crystal": true, "the_sign_from_the_free_atom": true}, "by_charge": {"+1": {"mean_from_its_crystal_eV": {"r²SCAN": -1.76, "r²SCAN+rVV10": -1.98, "PBEsol": -1.6}, "mean_from_the_free_atom_eV": {"r²SCAN": -2.61, "r²SCAN+rVV10": -2.9, "PBEsol": -2.53, "HSE06": -2.6, "DD-PBE0": -2.99}, "r²SCAN_lowest_sites": {"cell 1": {"from_its_crystal_eV": -1.81, "charge_correction_in_that_eV": 0.25, "film's_bonds_changed": {"broken": {"Na–O": 8}, "made": {"Na–O": 8}}, "neighbours_Å": "O 2.67, O 2.71, O 2.72, O 2.76, O 2.92, O 2.93, O 3.09", "guest's_Bader_charge_e": 0.86, "cell's_moment_μB": 0, "atoms_within_3.6_Å_of_the_guest_xyz": "O 1.17 1.05 -2.16; O -1.74 -0.25 2.07; O -0.93 -1.35 -2.17; O 1.76 -1.93 0.88; O 1.73 1.08 2.08; O 0.31 2.85 0.61; O -0.57 -3.03 -0.04; Si -0.45 -2.74 -1.67; Si 0.70 2.42 2.08; Na 1.51 -1.04 -2.84; Si 1.15 -3.19 0.15; O 3.29 0.89 -0.18; Na 1.99 2.67 -0.81; Na -1.80 -2.45 1.79; O 1.22 -2.96 -1.58; Na -1.68 3.11 -0.52"}, "cell 2": {"from_its_crystal_eV": -1.71, "charge_correction_in_that_eV": 0.28, "film's_bonds_changed": {"broken": {"Na–O": 2}, "made": {"Na–O": 1}}, "neighbours_Å": "O 2.66, O 2.73, O 2.99, O 3.00, Na 3.04, O 3.28, O 3.29", "guest's_Bader_charge_e": 0.88, "cell's_moment_μB": 0, "atoms_within_3.6_Å_of_the_guest_xyz": "O 1.87 0.30 -1.86; O -0.92 1.25 2.25; O -1.14 2.04 -1.87; O -0.77 -2.86 0.53; Na -1.70 0.00 -2.51; O -1.68 -2.11 -1.86; O 2.91 -0.05 1.53; Na 2.33 2.21 -1.00; O -2.90 -0.46 1.67; Si -2.08 0.36 2.87"}}}}, "charges_with_no_value": {"0": "In r²SCAN an electron lies in the film, away from the guest, in most or all of the cells."}, "run_times": ["the guest's starting places, by geometry alone, 2 runs: 10 s each on 4 vCPUs (AMD EPYC).", "relaxations with a learned potential, and not DFT, 8 runs (109 atoms): 9 to 49 s each on one shared H100.", "relaxations at each charge, in r²SCAN at the searches' cutoff, in our DFT code, 2 runs (109 atoms): 427 to 528 s each on 8 vCPUs (Intel Xeon).", "single points in r²SCAN, then r²SCAN+rVV10, then PBEsol, with the search for lower states, in our DFT code, 4 runs (108 to 109 atoms): 43 to 200 s each on 8 vCPUs (AMD EPYC, Intel Xeon).", "single points in HSE06, then DD-PBE0, with the search for lower states, in our DFT code, 2 runs (108 atoms): 13 to 14 s each on one H200.", "relaxations at each charge, in r²SCAN at the searches' cutoff, in our DFT code: 2 s on 4 vCPUs (AMD EPYC).", "single points in HSE06, then DD-PBE0, with the search for lower states, in our DFT code, 2 runs (109 atoms): 14 to 15 s each on one H100.", "relaxations of the film with the guest taken out, in r²SCAN at the searches' cutoff, in our DFT code, 2 runs (108 atoms): 88 to 138 s each on 4 vCPUs (AMD EPYC, Intel Xeon).", "single points in r²SCAN, with the search for lower states, in our DFT code (108 atoms): 38 s on 8 vCPUs (AMD EPYC).", "the free atom in r²SCAN, in our DFT code (1 atoms): 40 s on 8 vCPUs (AMD EPYC).", "the free atom in r²SCAN+rVV10, in our DFT code (1 atoms): 37 s on 8 vCPUs (AMD EPYC).", "the free atom in PBEsol, in our DFT code (1 atoms): 19 s on 8 vCPUs (AMD EPYC).", "the free atom in HSE06, in our DFT code (1 atoms): 25 s on 8 vCPUs (AMD EPYC).", "the free atom in DD-PBE0, in our DFT code (1 atoms): 149 s on 8 vCPUs (Intel Xeon).", "the guest's own crystal, relaxed in r²SCAN, in our DFT code (1 atoms): 12 s on 8 vCPUs (AMD EPYC).", "the guest's own crystal, relaxed in r²SCAN+rVV10, in our DFT code (1 atoms): 15 s on 8 vCPUs (AMD EPYC).", "the guest's own crystal, relaxed in PBEsol, in our DFT code (1 atoms): 11 s on 8 vCPUs (AMD EPYC)."]}